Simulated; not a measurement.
{"kind": "the pinning of a ferroelectric domain wall by a point defect", "material": "ZnO", "phase": "wurtzite (P6₃mc), whose non-polar parent has flat hexagonal layers. That phase is assumed, and needn't be the stable one, nor switch in practice", "condition": "on its own relaxed lattice", "wall": "180° wall on (21-30), an IDB* with a kink every 2½ cells, whose step moves those kinks", "defect": "Si in place of Zn, with a charge of +2", "site": "at (0.333, 0.667, 0) of the non-polar parent's cell", "method": "Plane-wave PAW DFT at 0 K, with no applied field and no zero-point energy, in our DFT code, whose builds are named with the runs below. The main method is r²SCAN+rVV10, on whose forces the structures were relaxed. The periodic cell has 216 sites and two walls, and is 29 Å long. Its vectors are held at the clean cell's, midway through a step. The defect repeats every 8.5 Å along the wall, one to 89 Å², and every energy is for that area. A uniform background balances its charge, with no correction. Its images make a charged sheet, whose field can attract a wall that is more polarisable than a domain. One wall was put at 8 places, 1.1 Å apart. At each, the defect began on its own site, wherever the switching had carried that, and its diffusion wasn't searched. Deep in a domain the defect lies 8.8 Å or more from either wall. Each time DFT relaxed it, the learned potential PET-MAD then relaxed 11 shaken copies, and DFT tried the lowest other forms that it found, and those from the wall's other places, if any. A wall's stated distance leaves out any slide or lean of under a fifth of a step. At its lowest place, the host's moves and any empty site count from a clean cell whose wall lies only about there, which can shift them by 0.1 Å or more. A climbing elastic band joins each place to the next. It began on the clean wall's path, and on another too where PET-MAD found a lower one from other orders of the moving rows. The values in r²SCAN, PBEsol, LDA and HSE06 are single points on the main method's structures, stretched to each one's own lattice, which tend to agree better than separate relaxations would. Our DFT code's energies are on a shifted 2×2×1 k-mesh, at a cutoff of 540 eV (510 in HSE06). Its search for lower electronic states was on for each of those points, which were closed shells, without spin.", "numerical_checks": "For 55 cases in AlN, GaN and ZnO, a cell of 1.5 or 2 times the area, with longer columns, changed 54 bindings by 0.012 eV on average (7% of their mean size, and 0.15 eV at most, though some under 0.04 eV rose by half or more), and one by 0.22 eV, or 46% (GaN's N vacancy with a charge of +3, which took another form in the wider cell). But the barrier through the defect, less the clean wall's, fell in 46 of the 47 that have one, on average by about 100% of its mean size, and in nine enough to change its sign. For three defects in PbTiO₃, at 2.25 times the area, those two changes were 27% and 87%. For six at HfO₂'s Pbca wall, at twice the area, they were 7% and 104%, and for a charged vacancy the second changed sign. At another of HfO₂'s (010) walls three bindings fell by 8 to 38%, most for a charged vacancy that had held the wall partway through a step. So barriers, and such bindings, hold only for the cell that is named. Other walls of fluorites, and the niobates, hadn't been compared so. In 16 cases VASP's bindings on the same structures differed by 4% on average. Three times as many shaken copies changed none of 15 defects in AlN, HfO₂ and PbTiO₃ by over 1 meV, but shakes can miss a lower form altogether. Only fluorites can have had such starts, and the method says if they did. ", "series": ["The 180° wall on (21-30), an IDB* with a kink every 2½ cells, whose step moves those kinks, in ZnO, on its own relaxed lattice, with a defect at (0.333, 0.667, 0) of the non-polar parent's cell, in a supercell of 216 sites, changing the defect"], "lab_check": "No measured barrier or binding energy was found, nor any directly measured wall energy, so those are unchecked. The main method met five of six marks on walls' structure and gap, which were set beforehand. At GaN's (10-10) wall one domain's Ga layers lie 7.5 pm along c from the other's N layers, against a measured 8 ± 1 (7% less), and the wall expands by 4.7 pm, against 0 ± 4, which is the miss (1.7% of the planes' spacing; Labat et al., doi:10.1021/acsnano.5b03857). That plane is lower than (11-20), as is seen. The gap there is unchanged within 0.4%, where luminescence suggests a fall of 0.55% (arXiv:1607.04036). That met its mark only barely, so small changes of a gap shouldn't be trusted. In GaN with 31% Sc, the steps between facing columns are 2% larger for the metals, and 15% smaller for N, than those imaged in a film that its authors modelled at that share (arXiv:2312.08645).", "frame": "The wall lies in the xy plane, with the domain A above it and B below, and a step moves it upwards, so that B grows. From the non-polar parent, A's cations are shifted against its anions towards +x, and B's towards −x, and at a 90° wall both towards +z as well. A row is a line of atoms along x.", "meanings": "The binding energy is how far the lowest of the wall's places lies below the defect deep in the domain that it prefers. It's about zero or negative for a defect that repels the wall. The highest climb is the largest rise from any place to a later one as the wall passes, where steps beyond those calculated are taken to have the clean barrier.", "binding_energy_eV": {"r²SCAN+rVV10": 0.185, "r²SCAN": 0.187, "PBEsol": 0.186, "LDA": 0.188, "HSE06": 0.19}, "energy_deep_in_B_less_that_deep_in_A_eV": {"r²SCAN+rVV10": 0.0, "r²SCAN": 0.0, "PBEsol": 0.001, "LDA": 0.001, "HSE06": -0.001}, "clean_wall's_barrier_eV": {"r²SCAN+rVV10": 0.491, "r²SCAN": 0.486, "PBEsol": 0.482, "LDA": 0.524, "HSE06": 0.486}, "barrier_of_the_step_through_the_defect_upwards_and_downwards_eV": {"r²SCAN+rVV10": [0.879, 0.889], "r²SCAN": [0.897, 0.907], "PBEsol": [0.741, 0.75], "LDA": [0.738, 0.747], "HSE06": [0.93, 0.939]}, "highest_climb_to_pass_the_defect_upwards_and_downwards_eV": {"r²SCAN+rVV10": [0.879, 1.007], "r²SCAN": [0.897, 1.021], "PBEsol": [0.741, 0.859], "LDA": [0.738, 0.864], "HSE06": [0.93, 1.048]}, "agreement": "The methods agree on the sign of the defect's binding energy to the wall, and span 3% of the largest value. The methods agree on the sign of the barrier of the step through the defect, as the mean of its two directions, less the clean wall's, and span 51% of the largest value. The methods agree on the sign of the highest climb to pass the defect, in the harder direction, less the clean wall's barrier, and span 40% of the largest value.", "as_the_wall_passes": {"states": ["defect deep in A", "wall 3.5 Å below the defect", "top of band 1", "wall 2.5 Å below the defect", "top of band 2", "wall 1.4 Å below the defect", "top of band 3", "wall 0.3 Å below the defect", "top of band 4", "wall 0.7 Å above the defect", "top of band 5", "wall 1.8 Å above the defect", "top of band 6", "wall 2.8 Å above the defect", "top of band 7", "wall 3.9 Å above the defect", "defect deep in B"], "energies_eV": {"r²SCAN+rVV10": [0.0, 0.05, 0.444, -0.048, 0.313, 0.056, 0.433, -0.057, 0.822, -0.067, 0.196, -0.185, 0.296, -0.071, 0.427, 0.026, 0.0], "r²SCAN": [0.0, 0.048, 0.439, -0.048, 0.314, 0.049, 0.422, -0.064, 0.833, -0.074, 0.194, -0.188, 0.289, -0.072, 0.42, 0.023, 0.0], "PBEsol": [0.0, 0.042, 0.431, -0.05, 0.305, 0.042, 0.405, -0.068, 0.673, -0.077, 0.19, -0.186, 0.28, -0.073, 0.413, 0.02, 0.001], "LDA": [0.0, 0.047, 0.471, -0.05, 0.335, 0.052, 0.452, -0.061, 0.677, -0.071, 0.219, -0.188, 0.317, -0.073, 0.454, 0.025, 0.001], "HSE06": [0.0, 0.048, 0.445, -0.045, 0.33, 0.043, 0.418, -0.073, 0.857, -0.083, 0.202, -0.192, 0.288, -0.071, 0.42, 0.021, -0.001]}}, "in_r²SCAN+rVV10": {"clean_wall_energy_mJ_per_m2": 209, "single_domain": {"lattice_Å": {"a": 3.226, "c": 5.195}, "change_of_polarisation_as_the_wall_passes_by_Berry_phases_µC_per_cm2": 170.3}, "deep_in_A": {"Si in place of Zn": {"distances_to_the_nearest_counter_ions_Å": [1.66, 1.66, 1.66, 1.66, 3.23], "Bader_charge": 3.29}, "furthest_move_of_a_host_atom": "O, by 0.34 Å"}, "deep_in_B": {"Si in place of Zn": {"distances_to_the_nearest_counter_ions_Å": [1.66, 1.66, 1.66, 1.66, 3.23], "Bader_charge": 3.29}, "furthest_move_of_a_host_atom": "O, by 0.34 Å"}, "at_the_lowest_of_the_wall's_places": {"Si in place of Zn": {"distances_to_the_nearest_counter_ions_Å": [1.65, 1.65, 1.66, 1.67, 3.25], "Bader_charge": 3.29}, "furthest_move_of_a_host_atom": "O, by 0.32 Å"}}, "from_the_last_filled_level_to_the_first_empty_one_on_the_k-mesh_deep_in_A_deep_in_B_and_at_the_lowest_place_eV": {"about": "The charged sheet bends the bands across this cell, which can narrow these by 1 eV or more, and in a squat cell its images can widen them. So they're neither the crystal's gap nor a lone defect's level.", "r²SCAN+rVV10": [1.42, 1.42, 1.38], "HSE06": [2.5, 2.5, 2.46], "with_the_walls_and_no_defect": {"r²SCAN+rVV10": 2.1, "HSE06": 3.34}}, "structure_in_r²SCAN+rVV10": {"about": "The atoms within 3.9 Å of the defect at the lowest of the wall's places, in Å from it.", "atoms": ["Si 0.000 0.000 0.000", "O 0.530 -1.028 1.178", "O 0.525 1.540 0.277", "O 0.535 -0.531 -1.481", "O -1.667 -0.006 -0.005", "Zn -2.539 1.838 0.309", "Zn -2.538 -1.266 1.418", "Zn 0.063 -3.005 1.009", "Zn 0.013 3.041 -1.089", "Zn 2.634 -0.619 -1.766", "O 3.248 -0.020 -0.006", "Zn -2.602 -0.647 -1.838", "Zn -0.001 -2.489 -2.106", "Zn -0.005 0.657 -3.209", "Zn 2.736 1.804 0.323", "Zn 2.739 -1.231 1.408", "Zn 0.663 2.454 2.217", "Zn 0.667 -0.564 3.309", "O -1.938 -3.030 1.002", "O -1.949 0.607 -3.144", "O -1.937 3.032 -1.072", "O 0.055 1.234 3.556", "O -1.946 -2.448 -2.097", "O 0.657 2.437 -2.802", "O 0.660 -3.695 -0.695"]}, "run_times": ["r²SCAN+rVV10 relaxation of the unit cell in our DFT code, with starts or steps proposed by the learned potential PET-MAD, and its Berry phases (4 atoms): 22 s on 8 vCPUs (AMD EPYC).", "r²SCAN+rVV10 relaxations and elastic bands of a clean wall in our DFT code, with starts or steps proposed by the learned potential PET-MAD (108 atoms): 1,025 s on 8 vCPUs (AMD EPYC).", "r²SCAN+rVV10 single points in our DFT code, with a search for lower electronic states (108 atoms): 145 s on 8 vCPUs (AMD EPYC).", "r²SCAN+rVV10 relaxations and elastic bands of the clean wall in the defect's cell, in our DFT code, with starts or steps proposed by the learned potential PET-MAD (216 atoms): 2,469 s on 32 vCPUs (AMD EPYC).", "r²SCAN+rVV10 relaxations of the defect with the wall at one place, in our DFT code, with starts or steps proposed by the learned potential PET-MAD, 10 runs (216 atoms): 258 to 407 s each on 16 vCPUs (AMD EPYC, Intel Xeon).", "r²SCAN+rVV10 relaxations in our DFT code, where the defect's forms at the wall's places differed, from each other's (216 atoms): 734 s on 16 vCPUs (Intel Xeon).", "r²SCAN+rVV10 elastic bands of one step of the wall, in our DFT code, with starts or steps proposed by the learned potential PET-MAD, 7 runs (216 atoms): 1,195 to 3,279 s each on 16 vCPUs (AMD EPYC, Intel Xeon).", "r²SCAN+rVV10 single points in our DFT code, with a search for lower electronic states, 2 runs (216 atoms): 410 to 1,339 s each on 16 vCPUs (AMD EPYC, Intel Xeon).", "r²SCAN relaxation of the unit cell in our DFT code, with starts or steps proposed by the learned potential PET-MAD, and its Berry phases (4 atoms): 23 s on 8 vCPUs (AMD EPYC).", "r²SCAN single points in our DFT code, with a search for lower electronic states, 2 runs (216 atoms): 437 to 2,101 s each on 16 vCPUs (AMD EPYC, Intel Xeon).", "PBEsol relaxation of the unit cell in our DFT code, with starts or steps proposed by the learned potential PET-MAD, and its Berry phases (4 atoms): 19 s on 8 vCPUs (AMD EPYC).", "PBEsol single points in our DFT code, with a search for lower electronic states, 2 runs (216 atoms): 432 to 922 s each on 16 vCPUs (Intel Xeon).", "LDA relaxation of the unit cell in our DFT code, with starts or steps proposed by the learned potential PET-MAD, and its Berry phases (4 atoms): 22 s on 8 vCPUs (AMD EPYC).", "LDA single points in our DFT code, with a search for lower electronic states, 2 runs (216 atoms): 385 to 920 s each on 16 vCPUs (AMD EPYC).", "HSE06 relaxation of the unit cell in our DFT code, with starts or steps proposed by the learned potential PET-MAD (4 atoms): 25 s on 8 vCPUs (AMD EPYC).", "HSE06 single points in our DFT code, with a search for lower electronic states, 2 runs (216 atoms): 5,694 to 12,153 s each on 32 vCPUs (AMD EPYC)."]}